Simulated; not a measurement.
{"material": "amorphous Sc₀.₅Si₀.₅O₁.₅N₀.₁₇ on GaN", "family": "amorphous insulators on GaN and silicon carbide", "design": {"channel": "GaN", "host": "Sc", "guest": "Si", "share": 0.5, "nitrogen": 0.1}, "what": "one periodic stack of amorphous Sc₀.₅Si₀.₅O₁.₅N₀.₁₇ and GaN(0001), with two interfaces", "formula": "Ga120Sc22H18N128O74Si22", "method": "Quenched from the melt with the learned potential PET-MAD, and partly relaxed in r²SCAN with the channel's inner planes held. The barriers use this stack's line-up, HSE06 edges for the channel, and dielectric-dependent PBE0 edges for the vibrating glass. The channel is two mirrored halves, whose backs are capped with hydrogen and face each other across a gap.", "check_against_measurements": {"summary": "Barriers for holes were compared with 18 photoemission values from three groups, mostly of simple oxides on GaN. A change of insulator within one group's values was 0.63 eV off, against 1.03 eV for predicting no change, but among the metal oxides alone it was hardly better than predicting no change. Barriers for electrons failed the same check (1.6 eV off, no better than no change), and oxynitrides, the interface's own dipole and the other properties are unchecked.", "properties": {"barrier for holes": {"bar": "missed, with an error in a change of 0.63 eV, where 0.5 was allowed and predicting no change gives 1.03", "least_change_taken_as_resolved": "0.65 eV"}}, "failed": {"barrier for electrons": "an error in a change of 1.63 eV, against a bar of 0.50 and 1.60 for predicting no change"}}, "known_limit": "Against 12 measured cases on GaN and SiC, ten of this method's conduction edges were within about 0.8 eV, as often high as low. MgO's was about 3 eV too low, and that of an oxide of Al and Ti 1.5 eV too high. So a change in the barrier for electrons between insulators was no better than predicting none.", "caveats": ["By our own rule, a cell is partly crystallised if its cations' strongest Bragg peak is over half a perfect crystal's. Glassy ones have 0.15 to 0.4 of it, and some lie between.", "The hybrid's gaps of these glasses can miss those of real films by about 2 eV either way. Silica's is 9.9 eV against a measured 8.9 (Afanas'ev and Stesmans, 2000), and MgO's barriers on GaN are 2.3 eV for holes and 0.1 for electrons, against a measured 1.2 and 2.8 (Supardan and colleagues, 2019)."], "against_photoemission": "This very pair wasn't compared. In the check's SiO₂ on GaN, the barrier for holes is within 0.1 eV of the median of 2 series of measurements (whose values span 1.2 eV). Nitrogen moves the valence edge, and this design may miss by another amount.", "quench_ps": 14.4, "partly_crystallised": false, "strongest_bragg_peak_of_the_cations": 0.194, "barriers_ev": {"electrons": 2.979, "holes": 0.439}, "r2scan_gap_at_one_k_point_ev": 1.502, "largest_force_left_ev_angstrom": 0.066, "structure_from_learned_potential": {"lattice_angstrom": [[9.567, 5.524, 0.0], [-9.567, 5.524, 0.0], [0.0, 0.0, 46.107]], "sites_fractional": [["Ga", 0.9939, 0.4999, 0.6116], ["Ga", 0.1645, 0.834, 0.6085], ["Ga", 0.9965, 0.9998, 0.608], ["Ga", 0.1571, 0.3271, 0.6059], ["Ga", 0.3258, 0.6661, 0.6074], ["Ga", 0.328, 0.1618, 0.6074], ["Ga", 0.4987, 0.5014, 0.6049], ["Ga", 0.662, 0.8293, 0.611], ["Ga", 0.4924, 0.9923, 0.6083], ["Ga", 0.6628, 0.332, 0.6024], ["Ga", 0.8278, 0.6668, 0.608], ["Ga", 0.8318, 0.1625, 0.6095], ["N", 0.1564, 0.662, 0.5942], ["N", 0.3328, 0.9996, 0.5934], ["N", 0.1632, 0.1641, 0.5933], ["N", 0.3265, 0.4968, 0.595], ["N", 0.4974, 0.8295, 0.5941], ["N", 0.4965, 0.3315, 0.5938], ["N", 0.665, 0.6672, 0.5932], ["N", 0.8274, 0.9957, 0.5946], ["N", 0.6632, 0.1632, 0.5967], ["N", 0.8291, 0.5001, 0.5949], ["N", 0.9957, 0.8322, 0.5951], ["N", 0.9921, 0.3337, 0.595], ["Ga", 0.1648, 0.6658, 0.5523], ["Ga", 0.3332, 0.9995, 0.5518], ["Ga", 0.1659, 0.1658, 0.5515], ["Ga", 0.3319, 0.5001, 0.5519], ["Ga", 0.5005, 0.8325, 0.5523], ["Ga", 0.4983, 0.3327, 0.551], ["Ga", 0.6675, 0.6684, 0.5516], ["Ga", 0.8322, 0.9986, 0.5526], ["Ga", 0.6664, 0.1643, 0.5521], ["Ga", 0.8351, 0.5019, 0.5518], ["Ga", 0.0001, 0.8337, 0.5524], ["Ga", 0.9984, 0.334, 0.5525], ["N", 0.0, 0.5, 0.5383], ["N", 0.1667, 0.8333, 0.5383], ["N", 0.0, 0.0, 0.5383], ["N", 0.1667, 0.3333, 0.5383], ["N", 0.3333, 0.6667, 0.5383], ["N", 0.3333, 0.1667, 0.5383], ["N", 0.5, 0.5, 0.5383], ["N", 0.6667, 0.8333, 0.5383], ["N", 0.5, 0.0, 0.5383], ["N", 0.6667, 0.3333, 0.5383], ["N", 0.8333, 0.6667, 0.5383], ["N", 0.8333, 0.1667, 0.5383], ["Ga", 0.0, 0.5, 0.4959], ["Ga", 0.1667, 0.8333, 0.4959], ["Ga", 0.0, 0.0, 0.4959], ["Ga", 0.1667, 0.3333, 0.4959], ["Ga", 0.3333, 0.6667, 0.4959], ["Ga", 0.3333, 0.1667, 0.4959], ["Ga", 0.5, 0.5, 0.4959], ["Ga", 0.6667, 0.8333, 0.4959], ["Ga", 0.5, 0.0, 0.4959], ["Ga", 0.6667, 0.3333, 0.4959], ["Ga", 0.8333, 0.6667, 0.4959], ["Ga", 0.8333, 0.1667, 0.4959], ["N", 0.1667, 0.6667, 0.482], ["N", 0.3333, 1.0, 0.482], ["N", 0.1667, 0.1667, 0.482], ["N", 0.3333, 0.5, 0.482], ["N", 0.5, 0.8333, 0.482], ["N", 0.5, 0.3333, 0.482], ["N", 0.6667, 0.6667, 0.482], ["N", 0.8333, 1.0, 0.482], ["N", 0.6667, 0.1667, 0.482], ["N", 0.8333, 0.5, 0.482], ["N", 0.0, 0.8333, 0.482], ["N", 1.0, 0.3333, 0.482], ["Ga", 0.1667, 0.6667, 0.4395], ["Ga", 0.3333, 1.0, 0.4395], ["Ga", 0.1667, 0.1667, 0.4395], ["Ga", 0.3333, 0.5, 0.4395], ["Ga", 0.5, 0.8333, 0.4395], ["Ga", 0.5, 0.3333, 0.4395], ["Ga", 0.6667, 0.6667, 0.4395], ["Ga", 0.8333, 1.0, 0.4395], ["Ga", 0.6667, 0.1667, 0.4395], ["Ga", 0.8333, 0.5, 0.4395], ["Ga", 0.0, 0.8333, 0.4395], ["Ga", 1.0, 0.3333, 0.4395], ["N", 0.0, 0.5, 0.4257], ["N", 0.1667, 0.8333, 0.4257], ["N", 0.0, 0.0, 0.4257], ["N", 0.1667, 0.3333, 0.4257], ["N", 0.3333, 0.6667, 0.4257], ["N", 0.3333, 0.1667, 0.4257], ["N", 0.5, 0.5, 0.4257], ["N", 0.6667, 0.8333, 0.4257], ["N", 0.5, 0.0, 0.4257], ["N", 0.6667, 0.3333, 0.4257], ["N", 0.8333, 0.6667, 0.4257], ["N", 0.8333, 0.1667, 0.4257], ["Ga", 0.0, 0.5, 0.3832], ["Ga", 0.1667, 0.8333, 0.3832], ["Ga", 0.0, 0.0, 0.3832], ["Ga", 0.1667, 0.3333, 0.3832], ["Ga", 0.3333, 0.6667, 0.3832], ["Ga", 0.3333, 0.1667, 0.3832], ["Ga", 0.5, 0.5, 0.3832], ["Ga", 0.6667, 0.8333, 0.3832], ["Ga", 0.5, 0.0, 0.3832], ["Ga", 0.6667, 0.3333, 0.3832], ["Ga", 0.8333, 0.6667, 0.3832], ["Ga", 0.8333, 0.1667, 0.3832], ["N", 0.1667, 0.6667, 0.3693], ["N", 0.3333, 1.0, 0.3693], ["N", 0.1667, 0.1667, 0.3693], ["N", 0.3333, 0.5, 0.3693], ["N", 0.5, 0.8333, 0.3693], ["N", 0.5, 0.3333, 0.3693], ["N", 0.6667, 0.6667, 0.3693], ["N", 0.8333, 1.0, 0.3693], ["N", 0.6667, 0.1667, 0.3693], ["N", 0.8333, 0.5, 0.3693], ["N", 0.0, 0.8333, 0.3693], ["N", 1.0, 0.3333, 0.3693], ["H", 0.3333, 1.0, 0.3472], ["H", 0.1667, 0.1667, 0.3472], ["H", 0.3333, 0.5, 0.3472], ["H", 0.5, 0.8333, 0.3472], ["H", 0.6667, 0.6667, 0.3472], ["H", 0.6667, 0.1667, 0.3472], ["H", 0.8333, 0.5, 0.3472], ["H", 0.0, 0.8333, 0.3472], ["H", 1.0, 0.3333, 0.3472], ["Ga", 0.0083, 0.5006, 0.9997], ["Ga", 0.172, 0.8337, 0.0011], ["Ga", 0.0106, 0.0026, 0.9997], ["Ga", 0.1836, 0.3361, 0.999], ["Ga", 0.3378, 0.6689, 0.0003], ["Ga", 0.345, 0.1694, 0.9994], ["Ga", 0.511, 0.5049, 0.9983], ["Ga", 0.6682, 0.8341, 0.9984], ["Ga", 0.5057, 0.004, 0.0013], ["Ga", 0.6746, 0.3359, 0.0022], ["Ga", 0.8433, 0.675, 0.9993], ["Ga", 0.8442, 0.1671, 0.0008], ["N", 0.1694, 0.6659, 0.0144], ["N", 0.3386, 0.0013, 0.0142], ["N", 0.176, 0.1677, 0.0135], ["N", 0.3431, 0.5046, 0.0138], ["N", 0.5053, 0.8374, 0.0138], ["N", 0.5098, 0.3379, 0.0149], ["N", 0.6754, 0.672, 0.013], ["N", 0.8392, 0.998, 0.0124], ["N", 0.6761, 0.1682, 0.0145], ["N", 0.8416, 0.5056, 0.0126], ["N", 0.0059, 0.8368, 0.0149], ["N", 0.013, 0.3349, 0.0134], ["Ga", 0.1669, 0.6664, 0.0565], ["Ga", 0.3338, 0.0006, 0.0565], ["Ga", 0.168, 0.167, 0.056], ["Ga", 0.3346, 0.5003, 0.056], ["Ga", 0.5008, 0.8337, 0.0563], ["Ga", 0.5008, 0.3343, 0.0566], ["Ga", 0.6673, 0.6669, 0.0556], ["Ga", 0.8338, 0.999, 0.0558], ["Ga", 0.6677, 0.1666, 0.0568], ["Ga", 0.8348, 0.5015, 0.0561], ["Ga", 0.0004, 0.8338, 0.0566], ["Ga", 0.0025, 0.3339, 0.056], ["N", 0.0, 0.5, 0.0702], ["N", 0.1667, 0.8333, 0.0702], ["N", 0.0, 0.0, 0.0702], ["N", 0.1667, 0.3333, 0.0702], ["N", 0.3333, 0.6667, 0.0702], ["N", 0.3333, 0.1667, 0.0702], ["N", 0.5, 0.5, 0.0702], ["N", 0.6667, 0.8333, 0.0702], ["N", 0.5, 0.0, 0.0702], ["N", 0.6667, 0.3333, 0.0702], ["N", 0.8333, 0.6667, 0.0702], ["N", 0.8333, 0.1667, 0.0702], ["Ga", 0.0, 0.5, 0.1127], ["Ga", 0.1667, 0.8333, 0.1127], ["Ga", 0.0, 0.0, 0.1127], ["Ga", 0.1667, 0.3333, 0.1127], ["Ga", 0.3333, 0.6667, 0.1127], ["Ga", 0.3333, 0.1667, 0.1127], ["Ga", 0.5, 0.5, 0.1127], ["Ga", 0.6667, 0.8333, 0.1127], ["Ga", 0.5, 0.0, 0.1127], ["Ga", 0.6667, 0.3333, 0.1127], ["Ga", 0.8333, 0.6667, 0.1127], ["Ga", 0.8333, 0.1667, 0.1127], ["N", 0.1667, 0.6667, 0.1265], ["N", 0.3333, 1.0, 0.1265], ["N", 0.1667, 0.1667, 0.1265], ["N", 0.3333, 0.5, 0.1265], ["N", 0.5, 0.8333, 0.1265], ["N", 0.5, 0.3333, 0.1265], ["N", 0.6667, 0.6667, 0.1265], ["N", 0.8333, 1.0, 0.1265], ["N", 0.6667, 0.1667, 0.1265], ["N", 0.8333, 0.5, 0.1265], ["N", 0.0, 0.8333, 0.1265], ["N", 1.0, 0.3333, 0.1265], ["Ga", 0.1667, 0.6667, 0.169], ["Ga", 0.3333, 1.0, 0.169], ["Ga", 0.1667, 0.1667, 0.169], ["Ga", 0.3333, 0.5, 0.169], ["Ga", 0.5, 0.8333, 0.169], ["Ga", 0.5, 0.3333, 0.169], ["Ga", 0.6667, 0.6667, 0.169], ["Ga", 0.8333, 1.0, 0.169], ["Ga", 0.6667, 0.1667, 0.169], ["Ga", 0.8333, 0.5, 0.169], ["Ga", 0.0, 0.8333, 0.169], ["Ga", 1.0, 0.3333, 0.169], ["N", 0.0, 0.5, 0.1829], ["N", 0.1667, 0.8333, 0.1829], ["N", 0.0, 0.0, 0.1829], ["N", 0.1667, 0.3333, 0.1829], ["N", 0.3333, 0.6667, 0.1829], ["N", 0.3333, 0.1667, 0.1829], ["N", 0.5, 0.5, 0.1829], ["N", 0.6667, 0.8333, 0.1829], ["N", 0.5, 0.0, 0.1829], ["N", 0.6667, 0.3333, 0.1829], ["N", 0.8333, 0.6667, 0.1829], ["N", 0.8333, 0.1667, 0.1829], ["Ga", 0.0, 0.5, 0.2253], ["Ga", 0.1667, 0.8333, 0.2253], ["Ga", 0.0, 0.0, 0.2253], ["Ga", 0.1667, 0.3333, 0.2253], ["Ga", 0.3333, 0.6667, 0.2253], ["Ga", 0.3333, 0.1667, 0.2253], ["Ga", 0.5, 0.5, 0.2253], ["Ga", 0.6667, 0.8333, 0.2253], ["Ga", 0.5, 0.0, 0.2253], ["Ga", 0.6667, 0.3333, 0.2253], ["Ga", 0.8333, 0.6667, 0.2253], ["Ga", 0.8333, 0.1667, 0.2253], ["N", 0.1667, 0.6667, 0.2392], ["N", 0.3333, 1.0, 0.2392], ["N", 0.1667, 0.1667, 0.2392], ["N", 0.3333, 0.5, 0.2392], ["N", 0.5, 0.8333, 0.2392], ["N", 0.5, 0.3333, 0.2392], ["N", 0.6667, 0.6667, 0.2392], ["N", 0.8333, 1.0, 0.2392], ["N", 0.6667, 0.1667, 0.2392], ["N", 0.8333, 0.5, 0.2392], ["N", 0.0, 0.8333, 0.2392], ["N", 1.0, 0.3333, 0.2392], ["H", 0.3333, 1.0, 0.2613], ["H", 0.1667, 0.1667, 0.2613], ["H", 0.3333, 0.5, 0.2613], ["H", 0.5, 0.8333, 0.2613], ["H", 0.6667, 0.6667, 0.2613], ["H", 0.6667, 0.1667, 0.2613], ["H", 0.8333, 0.5, 0.2613], ["H", 0.0, 0.8333, 0.2613], ["H", 1.0, 0.3333, 0.2613], ["Si", 0.5206, 0.6385, 0.7147], ["O", 0.4749, 0.581, 0.7478], ["Si", 0.0512, 0.7777, 0.8298], ["N", 0.1295, 0.3381, 0.9036], ["O", 0.032, 0.8288, 0.7504], ["O", 0.6055, 0.0342, 0.7149], ["Si", 0.6677, 0.054, 0.7478], ["Si", 0.9226, 0.3363, 0.8104], ["O", 0.6021, 0.8037, 0.7116], ["O", 0.5054, 0.0253, 0.9599], ["O", 0.8644, 0.1844, 0.9604], ["O", 0.8088, 0.672, 0.6493], ["O", 0.5644, 0.101, 0.7629], ["O", 0.142, 0.1219, 0.8881], ["O", 0.624, 0.9801, 0.9018], ["Sc", 0.4129, 0.2496, 0.7632], ["O", 0.8563, 0.1267, 0.8724], ["O", 0.31, 0.5716, 0.7922], ["Si", 0.9427, 0.5126, 0.6842], ["O", 0.849, 0.9426, 0.8024], ["O", 0.2028, 0.4725, 0.7401], ["Sc", 0.3211, 0.4447, 0.6681], ["O", 0.8325, 0.1613, 0.7473], ["O", 0.3482, 0.8233, 0.6938], ["O", 0.1227, 0.5763, 0.8973], ["O", 0.6054, 0.7209, 0.8038], ["O", 0.0734, 0.1752, 0.8188], ["Sc", 0.0097, 0.8258, 0.6721], ["Si", 0.2453, 0.2998, 0.8869], ["Si", 0.7906, 0.4819, 0.8386], ["O", 0.23, 0.331, 0.959], ["Sc", 0.9543, 0.1337, 0.7833], ["O", 0.369, 0.333, 0.9113], ["O", 0.7935, 0.4668, 0.6992], ["Si", 0.8507, 0.3168, 0.9484], ["Si", 0.1762, 0.8697, 0.7661], ["O", 0.8087, 0.1678, 0.8102], ["O", 0.9383, 0.4803, 0.6499], ["Si", 0.385, 0.2117, 0.6785], ["O", 0.4134, 0.6814, 0.8477], ["O", 0.6938, 0.299, 0.9606], ["O", 0.0098, 0.1819, 0.6947], ["Sc", 0.2179, 0.5348, 0.9293], ["Si", 0.7194, 0.8347, 0.7822], ["O", 0.2927, 0.0332, 0.7598], ["N", 0.6545, 0.8018, 0.6515], ["O", 0.8047, 0.3894, 0.81], ["O", 0.1383, 0.8222, 0.7994], ["O", 0.4724, 0.9483, 0.648], ["O", 0.5119, 0.5207, 0.6448], ["O", 0.2493, 0.7909, 0.7481], ["Sc", 0.4471, 0.76, 0.8093], ["O", 0.3875, 0.6909, 0.9089], ["O", 0.5558, 0.3151, 0.6771], ["O", 0.3317, 0.1759, 0.6458], ["O", 0.558, 0.3598, 0.7337], ["Si", 0.6557, 0.6545, 0.6612], ["O", 0.307, 0.073, 0.8456], ["Sc", 0.2097, 0.3787, 0.8203], ["O", 0.0229, 0.4455, 0.7026], ["Si", 0.026, 0.8479, 0.947], ["Si", 0.4208, 0.0199, 0.8493], ["O", 0.1441, 0.8263, 0.9623], ["O", 0.7297, 0.8664, 0.861], ["O", 0.3666, 0.9299, 0.8795], ["N", 0.5195, 0.4995, 0.9577], ["O", 0.4482, 0.9433, 0.8209], ["Sc", 0.459, 0.2884, 0.8412], ["O", 0.2993, 0.3453, 0.7762], ["Si", 0.3121, 0.8215, 0.6591], ["O", 0.3685, 0.5882, 0.6978], ["O", 0.0339, 0.9972, 0.9587], ["N", 0.6187, 0.5807, 0.696], ["N", 0.1819, 0.848, 0.6484], ["O", 0.8662, 0.7207, 0.958], ["O", 0.0396, 0.4029, 0.8364], ["O", 0.3262, 0.6838, 0.9613], ["O", 0.628, 0.6372, 0.8967], ["N", 0.3975, 0.2049, 0.9595], ["O", 0.0215, 0.3499, 0.7829], ["Sc", 0.0165, 0.2925, 0.7274], ["O", 0.8499, 0.9579, 0.9134], ["Sc", 0.6054, 0.9174, 0.6795], ["Si", 0.7555, 0.9726, 0.8884], ["O", 0.4998, 0.263, 0.8], ["Sc", 0.6795, 0.1905, 0.886], ["Sc", 0.167, 0.9459, 0.8786], ["O", 0.544, 0.19, 0.913], ["Sc", 0.6163, 0.1638, 0.8062], ["N", 0.5721, 0.1755, 0.8494], ["Sc", 0.2906, 0.72, 0.875], ["Sc", 0.9317, 0.0162, 0.8426], ["Si", 0.9982, 0.1572, 0.6609], ["Sc", 0.6728, 0.6734, 0.9369], ["O", 0.788, 0.8017, 0.7545], ["O", 0.9367, 0.8809, 0.7042], ["O", 0.2992, 0.6725, 0.6469], ["O", 0.8502, 0.1404, 0.6488], ["Si", 0.632, 0.43, 0.7034], ["O", 0.3218, 0.3054, 0.6919], ["O", 0.9854, 0.4624, 0.9596], ["Si", 0.3832, 0.3458, 0.9465], ["O", 0.8252, 0.4131, 0.8658], ["O", 0.0493, 0.676, 0.693], ["O", 0.9033, 0.6368, 0.827], ["Si", 0.943, 0.8999, 0.7388], ["Sc", 0.4912, 0.8431, 0.9372], ["Sc", 0.2051, 0.6393, 0.7159], ["O", 0.01, 0.0215, 0.6486], ["O", 0.0209, 0.8954, 0.8446], ["Sc", 0.022, 0.1294, 0.9245], ["O", 0.0502, 0.8566, 0.9129], ["N", 0.3247, 0.3661, 0.8541], ["Si", 0.5239, 0.1747, 0.9469], ["O", 0.8458, 0.3077, 0.9141], ["O", 0.133, 0.3051, 0.6463], ["O", 0.0116, 0.0616, 0.7497], ["O", 0.6348, 0.8163, 0.9583], ["O", 0.1477, 0.7632, 0.8537], ["Sc", 0.4015, 0.986, 0.7262], ["Si", 0.3219, 0.4929, 0.7634], ["Sc", 0.5863, 0.6456, 0.8577], ["O", 0.3462, 0.0792, 0.6989], ["O", 0.6381, 0.9173, 0.7689], ["O", 0.6446, 0.4846, 0.8421], ["Sc", 0.9954, 0.3901, 0.881]]}, "structure_after_r2scan": {"lattice_angstrom": [[9.567, 5.524, 0.0], [-9.567, 5.524, 0.0], [0.0, 0.0, 46.107]], "sites_fractional": [["Ga", 0.9921, 0.4993, 0.612], ["Ga", 0.1632, 0.8334, 0.6093], ["Ga", 0.9958, 0.0001, 0.6087], ["Ga", 0.1558, 0.3263, 0.6068], ["Ga", 0.3249, 0.6664, 0.6081], ["Ga", 0.3271, 0.1619, 0.6082], ["Ga", 0.4972, 0.5005, 0.6056], ["Ga", 0.6611, 0.8282, 0.611], ["Ga", 0.4911, 0.9914, 0.6094], ["Ga", 0.6625, 0.3322, 0.6033], ["Ga", 0.8263, 0.6663, 0.6086], ["Ga", 0.8297, 0.1611, 0.61], ["N", 0.1554, 0.6613, 0.5945], ["N", 0.3327, 0.0002, 0.5939], ["N", 0.162, 0.1639, 0.5936], ["N", 0.3249, 0.4964, 0.5953], ["N", 0.4962, 0.8296, 0.5944], ["N", 0.4959, 0.3313, 0.5941], ["N", 0.6636, 0.6658, 0.5932], ["N", 0.8274, 0.9961, 0.5947], ["N", 0.6618, 0.1626, 0.597], ["N", 0.8284, 0.5003, 0.595], ["N", 0.9944, 0.8323, 0.5955], ["N", 0.9903, 0.3325, 0.5955], ["Ga", 0.1647, 0.6658, 0.5527], ["Ga", 0.3334, 0.9997, 0.5523], ["Ga", 0.1658, 0.1658, 0.5519], ["Ga", 0.3316, 0.5001, 0.5523], ["Ga", 0.5002, 0.8326, 0.5526], ["Ga", 0.4983, 0.3327, 0.5514], ["Ga", 0.6674, 0.6681, 0.5518], ["Ga", 0.8324, 0.9987, 0.5528], ["Ga", 0.6661, 0.1642, 0.5524], ["Ga", 0.8349, 0.502, 0.5521], ["Ga", 0.9998, 0.8338, 0.5528], ["Ga", 0.9982, 0.3339, 0.5529], ["N", 0.0, 0.5, 0.5383], ["N", 0.1667, 0.8333, 0.5383], ["N", 0.0, 0.0, 0.5383], ["N", 0.1667, 0.3333, 0.5383], ["N", 0.3333, 0.6667, 0.5383], ["N", 0.3333, 0.1667, 0.5383], ["N", 0.5, 0.5, 0.5383], ["N", 0.6667, 0.8333, 0.5383], ["N", 0.5, 0.0, 0.5383], ["N", 0.6667, 0.3333, 0.5383], ["N", 0.8333, 0.6667, 0.5383], ["N", 0.8333, 0.1667, 0.5383], ["Ga", 0.0, 0.5, 0.4959], ["Ga", 0.1667, 0.8333, 0.4959], ["Ga", 0.0, 0.0, 0.4959], ["Ga", 0.1667, 0.3333, 0.4959], ["Ga", 0.3333, 0.6667, 0.4959], ["Ga", 0.3333, 0.1667, 0.4959], ["Ga", 0.5, 0.5, 0.4959], ["Ga", 0.6667, 0.8333, 0.4959], ["Ga", 0.5, 0.0, 0.4959], ["Ga", 0.6667, 0.3333, 0.4959], ["Ga", 0.8333, 0.6667, 0.4959], ["Ga", 0.8333, 0.1667, 0.4959], ["N", 0.1667, 0.6667, 0.482], ["N", 0.3333, 1.0, 0.482], ["N", 0.1667, 0.1667, 0.482], ["N", 0.3333, 0.5, 0.482], ["N", 0.5, 0.8333, 0.482], ["N", 0.5, 0.3333, 0.482], ["N", 0.6667, 0.6667, 0.482], ["N", 0.8333, 1.0, 0.482], ["N", 0.6667, 0.1667, 0.482], ["N", 0.8333, 0.5, 0.482], ["N", 0.0, 0.8333, 0.482], ["N", 1.0, 0.3333, 0.482], ["Ga", 0.1667, 0.6667, 0.4395], ["Ga", 0.3333, 1.0, 0.4395], ["Ga", 0.1667, 0.1667, 0.4395], ["Ga", 0.3333, 0.5, 0.4395], ["Ga", 0.5, 0.8333, 0.4395], ["Ga", 0.5, 0.3333, 0.4395], ["Ga", 0.6667, 0.6667, 0.4395], ["Ga", 0.8333, 1.0, 0.4395], ["Ga", 0.6667, 0.1667, 0.4395], ["Ga", 0.8333, 0.5, 0.4395], ["Ga", 0.0, 0.8333, 0.4395], ["Ga", 1.0, 0.3333, 0.4395], ["N", 0.0, 0.5, 0.4257], ["N", 0.1667, 0.8333, 0.4257], ["N", 0.0, 0.0, 0.4257], ["N", 0.1667, 0.3333, 0.4257], ["N", 0.3333, 0.6667, 0.4257], ["N", 0.3333, 0.1667, 0.4257], ["N", 0.5, 0.5, 0.4257], ["N", 0.6667, 0.8333, 0.4257], ["N", 0.5, 0.0, 0.4257], ["N", 0.6667, 0.3333, 0.4257], ["N", 0.8333, 0.6667, 0.4257], ["N", 0.8333, 0.1667, 0.4257], ["Ga", 0.0, 0.5, 0.3832], ["Ga", 0.1667, 0.8333, 0.3832], ["Ga", 0.0, 0.0, 0.3832], ["Ga", 0.1667, 0.3333, 0.3832], ["Ga", 0.3333, 0.6667, 0.3832], ["Ga", 0.3333, 0.1667, 0.3832], ["Ga", 0.5, 0.5, 0.3832], ["Ga", 0.6667, 0.8333, 0.3832], ["Ga", 0.5, 0.0, 0.3832], ["Ga", 0.6667, 0.3333, 0.3832], ["Ga", 0.8333, 0.6667, 0.3832], ["Ga", 0.8333, 0.1667, 0.3832], ["N", 0.1667, 0.6667, 0.3693], ["N", 0.3333, 1.0, 0.3693], ["N", 0.1667, 0.1667, 0.3693], ["N", 0.3333, 0.5, 0.3693], ["N", 0.5, 0.8333, 0.3693], ["N", 0.5, 0.3333, 0.3693], ["N", 0.6667, 0.6667, 0.3693], ["N", 0.8333, 1.0, 0.3693], ["N", 0.6667, 0.1667, 0.3693], ["N", 0.8333, 0.5, 0.3693], ["N", 0.0, 0.8333, 0.3693], ["N", 1.0, 0.3333, 0.3693], ["H", 0.3333, 1.0, 0.3472], ["H", 0.1667, 0.1667, 0.3472], ["H", 0.3333, 0.5, 0.3472], ["H", 0.5, 0.8333, 0.3472], ["H", 0.6667, 0.6667, 0.3472], ["H", 0.6667, 0.1667, 0.3472], ["H", 0.8333, 0.5, 0.3472], ["H", 0.0, 0.8333, 0.3472], ["H", 1.0, 0.3333, 0.3472], ["Ga", 0.0065, 0.5008, 1.0], ["Ga", 0.1696, 0.8331, 0.0009], ["Ga", 0.0085, 0.002, 0.0001], ["Ga", 0.1809, 0.3352, 0.9992], ["Ga", 0.336, 0.6687, 0.0], ["Ga", 0.3423, 0.169, 0.9994], ["Ga", 0.5082, 0.5038, 0.9984], ["Ga", 0.6663, 0.8334, 0.998], ["Ga", 0.5039, 0.0038, 0.0012], ["Ga", 0.6724, 0.3355, 0.0023], ["Ga", 0.8409, 0.6748, 0.9994], ["Ga", 0.8423, 0.1675, 0.0007], ["N", 0.168, 0.6661, 0.0144], ["N", 0.3367, 0.0009, 0.0142], ["N", 0.1743, 0.1673, 0.0138], ["N", 0.3407, 0.504, 0.0138], ["N", 0.504, 0.8374, 0.0137], ["N", 0.5079, 0.3372, 0.015], ["N", 0.673, 0.6714, 0.0131], ["N", 0.8373, 0.9984, 0.0124], ["N", 0.6743, 0.1681, 0.0146], ["N", 0.8395, 0.5053, 0.0128], ["N", 0.0039, 0.836, 0.0151], ["N", 0.0113, 0.335, 0.0136], ["Ga", 0.1668, 0.6665, 0.0563], ["Ga", 0.3334, 0.0005, 0.0563], ["Ga", 0.1678, 0.167, 0.056], ["Ga", 0.3343, 0.5004, 0.0558], ["Ga", 0.5006, 0.8337, 0.056], ["Ga", 0.5006, 0.3343, 0.0565], ["Ga", 0.6671, 0.667, 0.0555], ["Ga", 0.8334, 0.9989, 0.0556], ["Ga", 0.6675, 0.1664, 0.0567], ["Ga", 0.8345, 0.5016, 0.056], ["Ga", 0.0001, 0.8336, 0.0566], ["Ga", 0.0024, 0.3339, 0.056], ["N", 0.0, 0.5, 0.0702], ["N", 0.1667, 0.8333, 0.0702], ["N", 0.0, 0.0, 0.0702], ["N", 0.1667, 0.3333, 0.0702], ["N", 0.3333, 0.6667, 0.0702], ["N", 0.3333, 0.1667, 0.0702], ["N", 0.5, 0.5, 0.0702], ["N", 0.6667, 0.8333, 0.0702], ["N", 0.5, 0.0, 0.0702], ["N", 0.6667, 0.3333, 0.0702], ["N", 0.8333, 0.6667, 0.0702], ["N", 0.8333, 0.1667, 0.0702], ["Ga", 0.0, 0.5, 0.1127], ["Ga", 0.1667, 0.8333, 0.1127], ["Ga", 0.0, 0.0, 0.1127], ["Ga", 0.1667, 0.3333, 0.1127], ["Ga", 0.3333, 0.6667, 0.1127], ["Ga", 0.3333, 0.1667, 0.1127], ["Ga", 0.5, 0.5, 0.1127], ["Ga", 0.6667, 0.8333, 0.1127], ["Ga", 0.5, 0.0, 0.1127], ["Ga", 0.6667, 0.3333, 0.1127], ["Ga", 0.8333, 0.6667, 0.1127], ["Ga", 0.8333, 0.1667, 0.1127], ["N", 0.1667, 0.6667, 0.1265], ["N", 0.3333, 1.0, 0.1265], ["N", 0.1667, 0.1667, 0.1265], ["N", 0.3333, 0.5, 0.1265], ["N", 0.5, 0.8333, 0.1265], ["N", 0.5, 0.3333, 0.1265], ["N", 0.6667, 0.6667, 0.1265], ["N", 0.8333, 1.0, 0.1265], ["N", 0.6667, 0.1667, 0.1265], ["N", 0.8333, 0.5, 0.1265], ["N", 0.0, 0.8333, 0.1265], ["N", 1.0, 0.3333, 0.1265], ["Ga", 0.1667, 0.6667, 0.169], ["Ga", 0.3333, 1.0, 0.169], ["Ga", 0.1667, 0.1667, 0.169], ["Ga", 0.3333, 0.5, 0.169], ["Ga", 0.5, 0.8333, 0.169], ["Ga", 0.5, 0.3333, 0.169], ["Ga", 0.6667, 0.6667, 0.169], ["Ga", 0.8333, 1.0, 0.169], ["Ga", 0.6667, 0.1667, 0.169], ["Ga", 0.8333, 0.5, 0.169], ["Ga", 0.0, 0.8333, 0.169], ["Ga", 1.0, 0.3333, 0.169], ["N", 0.0, 0.5, 0.1829], ["N", 0.1667, 0.8333, 0.1829], ["N", 0.0, 0.0, 0.1829], ["N", 0.1667, 0.3333, 0.1829], ["N", 0.3333, 0.6667, 0.1829], ["N", 0.3333, 0.1667, 0.1829], ["N", 0.5, 0.5, 0.1829], ["N", 0.6667, 0.8333, 0.1829], ["N", 0.5, 0.0, 0.1829], ["N", 0.6667, 0.3333, 0.1829], ["N", 0.8333, 0.6667, 0.1829], ["N", 0.8333, 0.1667, 0.1829], ["Ga", 0.0, 0.5, 0.2253], ["Ga", 0.1667, 0.8333, 0.2253], ["Ga", 0.0, 0.0, 0.2253], ["Ga", 0.1667, 0.3333, 0.2253], ["Ga", 0.3333, 0.6667, 0.2253], ["Ga", 0.3333, 0.1667, 0.2253], ["Ga", 0.5, 0.5, 0.2253], ["Ga", 0.6667, 0.8333, 0.2253], ["Ga", 0.5, 0.0, 0.2253], ["Ga", 0.6667, 0.3333, 0.2253], ["Ga", 0.8333, 0.6667, 0.2253], ["Ga", 0.8333, 0.1667, 0.2253], ["N", 0.1667, 0.6667, 0.2392], ["N", 0.3333, 1.0, 0.2392], ["N", 0.1667, 0.1667, 0.2392], ["N", 0.3333, 0.5, 0.2392], ["N", 0.5, 0.8333, 0.2392], ["N", 0.5, 0.3333, 0.2392], ["N", 0.6667, 0.6667, 0.2392], ["N", 0.8333, 1.0, 0.2392], ["N", 0.6667, 0.1667, 0.2392], ["N", 0.8333, 0.5, 0.2392], ["N", 0.0, 0.8333, 0.2392], ["N", 1.0, 0.3333, 0.2392], ["H", 0.3333, 1.0, 0.2613], ["H", 0.1667, 0.1667, 0.2613], ["H", 0.3333, 0.5, 0.2613], ["H", 0.5, 0.8333, 0.2613], ["H", 0.6667, 0.6667, 0.2613], ["H", 0.6667, 0.1667, 0.2613], ["H", 0.8333, 0.5, 0.2613], ["H", 0.0, 0.8333, 0.2613], ["H", 1.0, 0.3333, 0.2613], ["Si", 0.5196, 0.6487, 0.7145], ["O", 0.4715, 0.5954, 0.7479], ["Si", 0.0418, 0.7812, 0.8301], ["N", 0.1238, 0.3421, 0.9044], ["O", 0.0244, 0.8267, 0.7496], ["O", 0.5943, 0.0322, 0.7146], ["Si", 0.657, 0.0513, 0.7475], ["Si", 0.9127, 0.338, 0.8094], ["O", 0.6083, 0.8137, 0.7101], ["O", 0.5031, 0.0265, 0.9601], ["O", 0.8637, 0.1887, 0.9605], ["O", 0.8064, 0.6719, 0.6497], ["O", 0.5527, 0.0958, 0.7629], ["O", 0.1369, 0.1262, 0.8888], ["O", 0.6191, 0.9866, 0.9027], ["Sc", 0.4025, 0.2518, 0.7629], ["O", 0.8444, 0.1378, 0.8715], ["O", 0.3031, 0.5766, 0.7923], ["Si", 0.9343, 0.5132, 0.6845], ["O", 0.8393, 0.9429, 0.8029], ["O", 0.1972, 0.4774, 0.7401], ["Sc", 0.3182, 0.4514, 0.6689], ["O", 0.8216, 0.1593, 0.7467], ["O", 0.3319, 0.8218, 0.695], ["O", 0.1161, 0.5785, 0.8962], ["O", 0.5979, 0.7218, 0.8049], ["O", 0.0623, 0.1783, 0.8184], ["Sc", 0.0074, 0.8278, 0.6727], ["Si", 0.2384, 0.3037, 0.8869], ["Si", 0.7817, 0.4836, 0.8383], ["O", 0.2222, 0.3227, 0.9594], ["Sc", 0.9417, 0.1312, 0.783], ["O", 0.3624, 0.3353, 0.9113], ["O", 0.7848, 0.4664, 0.6992], ["Si", 0.8483, 0.3197, 0.9484], ["Si", 0.1676, 0.8712, 0.7662], ["O", 0.7982, 0.1698, 0.8095], ["O", 0.9336, 0.4797, 0.6501], ["Si", 0.3763, 0.2154, 0.6792], ["O", 0.4109, 0.6902, 0.8476], ["O", 0.6911, 0.2993, 0.961], ["O", 0.0005, 0.1825, 0.6957], ["Sc", 0.2111, 0.5413, 0.9284], ["Si", 0.7107, 0.8329, 0.7825], ["O", 0.2832, 0.0343, 0.7596], ["N", 0.6545, 0.8033, 0.6512], ["O", 0.7954, 0.3918, 0.8098], ["O", 0.1274, 0.8277, 0.7996], ["O", 0.4755, 0.9497, 0.6493], ["O", 0.5087, 0.5223, 0.6453], ["O", 0.2421, 0.7915, 0.7494], ["Sc", 0.441, 0.7659, 0.8091], ["O", 0.3796, 0.698, 0.9085], ["O", 0.547, 0.3157, 0.678], ["O", 0.3234, 0.185, 0.6462], ["O", 0.5516, 0.364, 0.7343], ["Si", 0.6532, 0.656, 0.6617], ["O", 0.2984, 0.0777, 0.846], ["Sc", 0.2005, 0.3816, 0.8196], ["O", 0.0139, 0.4471, 0.7033], ["Si", 0.0195, 0.8473, 0.947], ["Si", 0.4127, 0.0251, 0.8496], ["O", 0.138, 0.8251, 0.9623], ["O", 0.7258, 0.8757, 0.8619], ["O", 0.359, 0.9362, 0.88], ["N", 0.5126, 0.498, 0.9579], ["O", 0.4389, 0.9466, 0.8215], ["Sc", 0.4491, 0.2928, 0.8406], ["O", 0.2953, 0.3528, 0.7759], ["Si", 0.3125, 0.8234, 0.66], ["O", 0.367, 0.5959, 0.6981], ["O", 0.0289, 0.9958, 0.9595], ["N", 0.6138, 0.5838, 0.6965], ["N", 0.1826, 0.85, 0.6488], ["O", 0.86, 0.7201, 0.9585], ["O", 0.0302, 0.4053, 0.8354], ["O", 0.3241, 0.6853, 0.9614], ["O", 0.6174, 0.6431, 0.8966], ["N", 0.3938, 0.2043, 0.9596], ["O", 0.0098, 0.3494, 0.7816], ["Sc", 0.0082, 0.2969, 0.7285], ["O", 0.8513, 0.9767, 0.9132], ["Sc", 0.6324, 0.9388, 0.6783], ["Si", 0.7522, 0.9853, 0.8886], ["O", 0.4894, 0.2647, 0.7996], ["Sc", 0.6766, 0.2, 0.8853], ["Sc", 0.1595, 0.9513, 0.8787], ["O", 0.5422, 0.1956, 0.9133], ["Sc", 0.6061, 0.1664, 0.8058], ["N", 0.5633, 0.1809, 0.8493], ["Sc", 0.2843, 0.7262, 0.8743], ["Sc", 0.9238, 0.02, 0.8426], ["Si", 0.994, 0.1582, 0.6619], ["Sc", 0.6652, 0.6695, 0.9365], ["O", 0.7795, 0.7974, 0.7553], ["O", 0.925, 0.8775, 0.7042], ["O", 0.2995, 0.6745, 0.6474], ["O", 0.8401, 0.1331, 0.6499], ["Si", 0.6244, 0.4324, 0.7038], ["O", 0.3156, 0.3108, 0.693], ["O", 0.9822, 0.4647, 0.96], ["Si", 0.3772, 0.3441, 0.9464], ["O", 0.8163, 0.4148, 0.8658], ["O", 0.0389, 0.6765, 0.6934], ["O", 0.895, 0.6393, 0.8274], ["Si", 0.9326, 0.8963, 0.7389], ["Sc", 0.4888, 0.8462, 0.9367], ["Sc", 0.1957, 0.6417, 0.7168], ["O", 0.0069, 0.0237, 0.6493], ["O", 0.0114, 0.8984, 0.8451], ["Sc", 0.0256, 0.1375, 0.926], ["O", 0.0403, 0.8567, 0.913], ["N", 0.3135, 0.3695, 0.854], ["Si", 0.5213, 0.1758, 0.9469], ["O", 0.8423, 0.315, 0.9142], ["O", 0.1262, 0.3062, 0.6472], ["O", 0.0003, 0.057, 0.7501], ["O", 0.6314, 0.8148, 0.9582], ["O", 0.1403, 0.7684, 0.8537], ["Sc", 0.3921, 0.9864, 0.7261], ["Si", 0.3182, 0.501, 0.7633], ["Sc", 0.5822, 0.6556, 0.8572], ["O", 0.3339, 0.0804, 0.6989], ["O", 0.6301, 0.9156, 0.7689], ["O", 0.6363, 0.4868, 0.8424], ["Sc", 0.9882, 0.3912, 0.8803]]}, "definitions": "The barrier for holes is the channel's valence edge less the insulator's, and that for electrons is the insulator's conduction edge less the channel's. By our own rule, the glass's valence edge passes over one filled level for every 20 anions, which in oxides usually puts it 0.2 to 0.7 eV under the highest, and with nitrogen can put it further. Its conduction edge passes over up to as many empty levels that are spread over fewer than ten atoms.", "run_times": ["r²SCAN and HSE06 on the channel's crystal (4 atoms): 11 s on 16 vCPUs (Intel Xeon).", "melt, quench and vibrations of the glass with PET-MAD, 6 runs (112 atoms): 2,454 to 2,756 s each on 4 vCPUs (AMD EPYC).", "r²SCAN relaxation of the glass in the DFT code, 6 runs (112 atoms): 258 to 457 s each on 16 vCPUs (Intel Xeon).", "levels of the glass in the DFT code, once with HSE06 and twice with dielectric-dependent PBE0, 6 runs (112 atoms): 338 to 766 s each on 16 vCPUs (Intel Xeon).", "melt and quench of the insulator on the channel with PET-MAD, 10 runs (294 atoms): 1,019 to 3,264 s each on 16 vCPUs (AMD EPYC, Intel Xeon).", "r²SCAN relaxation of the stack in the DFT code, 10 runs (384 atoms): 346 to 936 s each on 16 vCPUs (Intel Xeon)."]}